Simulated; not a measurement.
{"formula": "KCd2MoF8", "space_group": "P2/m", "property": "band gap", "method": {"name": "HSE06, without phonons or spin–orbit coupling", "program": "dft", "known_error": "In our one test on a magnet of a 4d or 5d metal HSE06's gap was about 2 eV wider than the measured one, and in 44 magnetic insulators of 3d metals it missed by 0.7 eV on average."}, "notes": ["The least direct gap is taken within one spin.", "Excitations within a partly filled d shell can absorb light far below this gap.", "An atomic sphere holds only a third to three quarters of a 4d or 5d ion's spin.", "Coordinates of k are in the reciprocal axes of the conventional cell.", "The remaining notes are on the crystal's structure and ground state.", "The gap in r²SCAN+U may be too narrow, but a U on Mo or W can also open a gap in a crystal that is really a metal.", "r²SCAN+U can choose the wrong magnetic order, or give one to a crystal that really has none."], "caution": "The crystal's structure or ground state is in some doubt; see the notes after the results.", "values": {"band_gap_eV": 2.86, "gap_type": "indirect", "valence_top_at": "zone-boundary point k = (0, 0.5, 0.5)", "conduction_bottom_at": "Γ", "least_direct_gap_eV": 2.97, "least_direct_gap_at": "Γ", "sizes_of_the_largest_moments_within_atomic_spheres_μB": {"Mo": 1.75}}, "structure": {"cell": {"a": 4.949, "b": 7.195, "c": 5.211, "beta": 90.16}, "sites": [["K", "1a", 0, 0, 0], ["Cd", "2l", 0.5, 0.2497, 0.5], ["Mo", "1b", 0, 0.5, 0], ["F", "2m", 0.4057, 0, 0.7288], ["F", "2n", 0.3262, 0.5, 0.7396], ["F", "4o", 0.1555, 0.2972, 0.2366]], "relaxed_in": "r²SCAN+U (U = 2.7 eV on Mo)", "starting_structure": "a calculated one from the Alexandria database"}, "ground_state": {"method": "r²SCAN+U", "program": "dft", "energy_above_hull_meV_per_atom": 59, "band_gap_eV": 2.7, "magnetic_order": "ferromagnetic", "kind_of_order_is_decided_in_this_method": false}, "notes_on_the_results": {"notes": ["Both edges belong to the majority spin.", "The remaining notes are on the crystal's structure and ground state.", "The magnetic order is undecided, since the lowest states are too close to rank with confidence.", "The gap depends on the order: in r²SCAN+U and on the same k-points, another state, with opposed spins and no net moment, has a gap that is 0.06 eV wider."]}, "run_times": {"this_property": ["HSE06 single point with band energies (12 atoms, 45 k-points, bands at 7 k-points, spin-polarised): 35 s on 16 vCPUs (Intel Xeon).", "PBEsol+U single point (12 atoms, 16 k-points, spin-polarised): 10 s on 4 vCPUs (Intel Xeon).", "HSE06 single point (12 atoms, 45 k-points, spin-polarised): 28 s on 16 vCPUs (Intel Xeon).", "Together these used 17 vCPU-minutes."]}}